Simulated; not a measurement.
{"formula": "Ba7Al4Ge9", "space_group": "Fmm2", "property": "surface energy and work function", "of": {"face": "(0 1 0)", "terminations": ["half a plane of Ba, with Ge at 1.10 Å beneath it as cut", "half a plane of Ba, with Al at 1.08 Å beneath it as cut"]}, "method": {"name": "r²SCAN on a slab", "program": "dft", "known_error": "In our r²SCAN tests, work functions were 0.2 eV too low on average and up to 0.7 (37 faces of 16 crystals), and five elements' mean surface energies within 21% of measurement; compounds' are untested."}, "notes": ["The surface stress is rough: in our test on one face of a metal, it went from 0.8 to 1.9 N/m with the mesh and the thickness.", "The cut leaves half of one plane on each side, and a face that ends in a whole plane can have very different values.", "The cut breaks 19.9 Ba–Ge (3.42 to 3.86 Å), 6.6 Ba–Al (3.57 to 3.83 Å), 6.6 Ba–Ba (4.17 to 4.41 Å) and 2.2 Al–Ge (2.48 Å) bonds per nm², for the two new faces together.", "The slab's two sides differ, so its energy and stress are their means, and any pair of numbers is in the order of the terminations.", "The slab is bare and stoichiometric. A learned potential (PET-OMat) chose its cut and starting positions, from which r²SCAN relaxed it, with its middle held. A reconstruction may have been missed, and no other thickness was tried."], "values": {"mean_surface_energy_J_per_m2": 0.81, "work_function_eV": [2.45, 2.5], "mean_tensile_surface_stress_averaged_over_directions_N_per_m": 0.5, "outer_atoms_move_out_from_slab_middle_A": [{"Ba": -0.11}, {"Ba": -0.22}]}, "structure": {"cell": {"a": 10.395, "b": 25.778, "c": 8.7}, "sites": [["Ba", "4a", 0, 0, 0], ["Ba", "8b", 0.25, 0.25, 0.079], ["Ba", "16e", 0.2228, 0.1025, 0.3333], ["Al", "8c", 0, 0.0607, 0.626], ["Al", "8c", 0, 0.2002, 0.8349], ["Ge", "4a", 0, 0, 0.3892], ["Ge", "8c", 0, 0.145, 0.0674], ["Ge", "8c", 0, 0.1558, 0.5847], ["Ge", "8c", 0, 0.2031, 0.3195], ["Ge", "8d", 0.1899, 0, 0.6058]], "relaxed_in": "r²SCAN", "starting_structure": "a calculated one from the Materials Project", "slab": {"atoms": 40, "thickness_A": 12.9, "surface_cell": {"a": 8.7, "b": 10.39, "gamma": 90.0}}}, "ground_state": {"method": "r²SCAN", "program": "dft", "energy_above_hull_meV_per_atom": 2, "magnetic_order": "none"}, "notes_on_the_results": {"notes": ["Another cut of this face gives 0.73 J/m², as the mean of its two sides."]}, "run_times": {"this_property": ["The learned potential PET-OMat, first guess at the structure, which DFT may not use (20 atoms): 9 s on 4 vCPUs (Intel Xeon).", "The learned potential PET-OMat, screening and relaxations of candidate slabs, 3 runs (at most 112 atoms): from 52 s (1 face) to 4.7 min (13 faces) on 16 vCPUs, summing to 7.0 min.", "r²SCAN relaxation in a fixed cell, 6 runs (cell with vacuum): from 55 s (20 atoms, 36 k-points, 7 steps) to 2.0 min (40 atoms, 18 k-points, 6 steps) on 16 vCPUs (AMD EPYC), summing to 10 min.", "r²SCAN single point, 10 runs: from 38 s (20 atoms, 64 k-points, cell with vacuum) to 3.9 min (40 atoms, 252 k-points) on 16 vCPUs (AMD EPYC), summing to 19 min.", "r²SCAN single point with band energies, 2 runs (40 atoms, 32 k-points, bands at 17 k-points, cell with vacuum): 2.8 min each on 16 vCPUs (AMD EPYC).", "Together these used 11 vCPU-hours.", "These runs were for 6 cuts of its faces together."]}}